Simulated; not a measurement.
{"formula": "Y6PTe3S2", "space_group": "C2/m", "property": "optical response and colour of a metal", "method": {"name": "r²SCAN+rVV10", "program": "dft", "known_error": "In our tests on 21 metals, its reflectance near 633 nm missed the measured one by 4 percentage points in the median, but by 19 to 28 in copper, TiN and AuAl₂, and in an earlier test by 38 in VN."}, "notes": ["The spectrum is that of independent particles, without local fields or spin–orbit coupling. The free electrons' damping isn't calculated, but taken as 0.1 eV. The transitions between bands are smeared by 0.1 eV, and their lifetimes, which would smooth peaks and dips, are left out.", "A reflectance is a flat surface's at normal incidence, and the colour is that of its mirror reflection in daylight. They and ε are means over polarisations. The film is free-standing and has that mean ε, and the sunlight is AM1.5G. The sphere is far smaller than the wavelength, and a value for a range is a mean over photon energy. The dip is the lowest clear local minimum from 390 to 750 nm, and its place is only rough.", "The lowest plasmon is taken as the first energy at which ε₁ rises through zero with an ε₂ under 2, or under 5 if that zero is sharp. The strongest peak of energy loss can lie far higher. Over 8 eV ε₁ often grazes zero, so the plasmon can be many eV wide, and another zero could have counted. Its energy hasn't been tested against measurement."], "structure": {"cell": {"a": 7.06, "b": 12.226, "c": 7.359, "beta": 108.64}, "sites": [["Y", "4i", 0.2607, 0, 0.7936], ["Y", "8j", 0.2333, 0.1649, 0.2057], ["P", "2a", 0, 0, 0], ["Te", "2d", 0, 0.5, 0.5], ["Te", "4h", 0, 0.1676, 0.5], ["S", "4g", 0, 0.3336, 0]], "relaxed_in": "r²SCAN+rVV10", "starting_structure": "a calculated one from the Alexandria database"}, "values": {"unscreened_plasma_energy_of_free_electrons_eV": 3.02, "least_unscreened_plasma_energy_over_polarisations_eV": 1.84, "polarisation_of_plasmon_and_onset": "in the direction in which the crystal conducts best", "lowest_plasmon_eV": 16.61, "interband_onset_eV": null, "reflectance_percent": {"450 nm": 23, "550 nm": 36, "633 nm": 39, "650 nm": 38}, "permittivity_at_633_nm": {"ε1": 4.3, "ε2": 13}, "dip_in_reflectance": {"wavelength_nm": 430, "reflectance_percent": 22}, "interband_ε2": {"0.5 eV": 46, "0.75 eV": 43, "1 eV": 12, "1.25 eV": 5.6, "1.5 eV": 5.4, "2 eV": 13, "3 eV": 4.5, "5 eV": 8.3}, "colour_CIELAB": {"L*": 66, "a*": -1, "b*": 17, "C*": 17}, "sunlight_absorbed_by_an_opaque_piece_percent": 53, "daylight_through_a_10_nm_film_percent": 43, "width_of_hyperbolic_range_eV": 0.76, "absorption_of_a_small_sphere_in_water_um2_per_um3": {"400 to 700 nm": 22, "700 to 1350 nm": 11}, "mean_interband_ε2_from_800_to_2500_nm": 22}, "ground_state": {"method": "r²SCAN+rVV10", "program": "dft", "energy_above_hull_meV_per_atom": 19, "magnetic_order": "none"}, "notes_on_the_results": {"notes": ["The free electrons' plasma energy is 3.02 eV (3.5 along b, 3.4 along a and 1.8 perpendicular to the ab plane). The plasmon is given for light polarised in the direction in which the crystal conducts best. That polarisation's ε₁ first rises through zero at 0.41 eV, but with an ε₂ of 54 that is too damped to count as a plasmon. The lowest zero that is sharp, or has little loss, is the plasmon at 16.61 eV.", "Up to 8 eV, the mean ε₂ of the transitions between bands has local peaks of 54 at 0.6 eV, 13 at 2.0 eV and 8.4 at 4.8 eV. For light polarised in the direction in which the crystal conducts best, the ε₂ of the transitions between bands is already over 1 at 0.3 eV, the lowest energy that is looked at, so no onset is given. A clear window, in which it stays under 1 just above the plasmon, is looked for only where the plasmon lies under 5 eV.", "At 633 nm, by axis, ε is 0.30 + 5.2i along a, 0.32 + 5.4i along b and 12 + 28i perpendicular to the ab plane. Depending on the polarisation, the reflectance runs from 30 to 55%, a contrast of 24 points by the unrounded values.", "Between 0.5 and 5 eV, a small sphere of it in water absorbs with its most prominent peak at 1.66 eV, where its cross-section for each volume is 29 μm² per μm³ and ε is −3.2 + 4.2i for the polarisation that absorbs most. By 5 eV that cross-section has risen further, to 40. The sphere's plasmon needs ε₁ near −3.5 and a small ε₂.", "From 0.84 eV to 1.60 eV the crystal is hyperbolic: ε₁ is negative for one polarisation and positive for another, and in both larger in size than ε₂. The loss matters least at 1.24 eV, where ε is −16 + 7.6i along b and 17 + 3.2i perpendicular to the ab plane. Its lower end is set by the negative ε₁, and just beyond it ε is −43 + 45i along b. Its upper end is set by the negative ε₁, and just beyond it ε is −4.2 + 4.2i along b."]}, "run_times": {"this_property": ["r²SCAN+rVV10 single point with independent-particle optics (12 atoms, 6×6×6 k-mesh, 180 bands, k·p interpolation between the k-points): 74 s on 16 vCPUs (AMD EPYC)."]}}